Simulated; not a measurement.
{"formula": "Pd6InO8", "space_group": "Fm-3m", "property": "electric field gradients and quadrupole couplings", "method": {"name": "r²SCAN", "program": "dft", "known_error": "In our tests on 74 crystals, 83 quadrupole couplings of various elements lay typically 10% from the measured ones, and within 25% four times in five, though small ones can be far off."}, "notes": ["The gradients are for atoms at rest. Vzz is the tensor's principal value of largest size. A coupling is the size of eQVzz/h, for the isotope's tabulated quadrupole moment Q (Stone, IAEA, INDC(NDS)-0833, 2021).", "Spin–orbit coupling is left out, which can move the gradients at and beside In. In our tests it moved some heavy elements' by next to nothing, and Bi's in Bi₂Se₃ by over half."], "values": {"sites": {"Pd": {"Vzz_1e21_V_per_m2": null}, "In": {"Vzz_1e21_V_per_m2": 0.0}, "O": {"Vzz_1e21_V_per_m2": -6.85, "asymmetry": 0.0, "Vzz_axis": "along ⟨111⟩", "isotope": "17O", "quadrupole_coupling_size_MHz": 4.24, "highest_NQR_line_MHz": 1.27}}}, "structure": {"cell": {"a": 9.519}, "sites": [["Pd", "24d", 0, 0.25, 0.25], ["In", "4a", 0, 0, 0], ["O", "32f", 0.1383, 0.1383, 0.1383]], "relaxed_in": "r²SCAN", "starting_structure": "a guess, made by putting other elements into another crystal's structure, and relaxing or resizing it with learned potentials"}, "ground_state": {"method": "r²SCAN", "program": "dft", "energy_above_hull_meV_per_atom": 0, "magnetic_order": "none"}, "notes_on_the_results": {"notes": ["In 10²¹ V/m², Vzz comes out as −4.12 (asymmetry 0.78) at Pd. That isn't given as a value, since it's what is left of large parts that cancel, on which our codes have disagreed.", "Among the atoms of O, Vzz lies along 4 different directions.", "By Löwdin's projections, O's p orbital along the axis of Vzz holds 1.74 electrons, and the two across it 1.60 each on average. These counts move charge from anions to cations, so they compare only between sites with like neighbours, and to about 0.03 electron. In our tests an imbalance of under 0.2 electron followed the gradient poorly.", "The remaining notes are on the crystal's structure and ground state.", "The ground state's Fermi level lies about 0.3 eV below a gap of about 1.2 eV, with 1 hole between them for every 15 atoms."]}, "run_times": {"this_property": ["r²SCAN single point with electric field gradients, 2 runs (15 atoms): 10 s (432 k-points) and 17 s (1,024 k-points) on 4 vCPUs (AMD EPYC).", "r²SCAN single point (15 atoms, 432 k-points): 16 s on 4 vCPUs (AMD EPYC).", "Together these used 2.9 vCPU-minutes."]}}